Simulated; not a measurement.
{"material": "monolayer PtTe₂ on Mo(110)", "family": "contacts to monolayer semiconductors", "design": {"channel": "1T-PtTe2", "contact": "Mo", "face": null}, "system": "monolayer PtTe₂ on Mo(110)", "channel": "PtTe₂", "contact": "Mo", "contact_structure": "bcc", "contact_face": "(110)", "method": "One unstrained sheet on a slab of the contact, relaxed in r²SCAN+rVV10 by our DFT code, with 0.1 eV of Gaussian smearing, from a structure that the learned potential PET-MAD had chosen and relaxed. The free sheet's HSE06 band edges, with spin–orbit shifts from r²SCAN in VASP, are placed by the electrostatic potential at the sheet's innermost atoms. The values are the cells' weighted mean.", "check_against_measurements": {"summary": "Against published spectra of 18 monolayers on clean conductors (such as those of Bruix et al.), hole barriers were 0.20 eV off (root mean square, and 0.64 at worst), and the change from one channel to another 0.13 eV off, while three monolayer transistors' electron barriers (Xing et al. and Liu et al.) were 0.16 to 0.63 eV under the calculated ones. The change from one contact to another is much less sure: in those spectra it was 0.23 eV off, no better than predicting no change (0.20), and in devices, mostly of thicker flakes that were calculated as one sheet, it was 0.34 eV off against 0.42, a gain that rests on one laboratory's series, with only 5 of 14 large calculated changes measured at half their size or more. One more measured contact gave no result, as its relaxation didn't settle. A later comparison, with one spectrum each of MoSSe, WSSe, PtTe₂, phosphorene, arsenene and PbI₂ (such as that of Sakano et al.), was worse: their hole barriers were 0.38 eV off (0.73 for phosphorene), and a change of channel 0.41 eV, against 0.73 for predicting none. Beyond those, only the dichalcogenides of Mo and W, PtSe₂, InSe and GaSe were compared. The other properties, the metallic compounds and most of the other contacts weren't.", "properties": {"electron barrier": {"bar": "missed, with an error of 0.23 eV in a change of contact in spectra, against 0.20 for predicting no change, though it met the bar in devices and, over all the spectra, for a change of channel", "least_change_taken_as_resolved": "0.45 eV"}, "hole barrier": {"bar": "missed, with an error of 0.23 eV in a change of contact in spectra, against 0.20 for predicting no change, though it met the bar in devices and, over all the spectra, for a change of channel", "least_change_taken_as_resolved": "0.45 eV"}}, "failed": {"a barrier's change between two contacts, against spectra": "an error in a change of 0.23 eV, against a bar of 0.40 and 0.20 for predicting no change, though it beat that against devices"}}, "limits": "This is an ideal, clean and static contact to an undoped sheet, unlike a metal that is evaporated straight onto one. The free sheet's edges are moved rigidly, which leaves out the contact's screening of the gap and the mixing of their states. Barriers read from transistors can be far lower. Only pure Fe, Co and Ni have spin, and no charge density wave is looked for, though a contact's free top layer can relax into one. The sheet can shift one thin slab's work function by up to about 0.3 eV.", "caution": "Some of these results are doubtful; see the notes after them.", "definitions": "The electron barrier is the sheet's conduction edge less the Fermi level, and the hole barrier the Fermi level less its valence edge. The spacing is between the two facing planes of atoms. The work of separation parts the two without letting either relax.", "free_sheet": {"structure": "1T", "lattice_A": [3.959, 3.959], "ionisation_energy_eV": 4.578, "electron_affinity_eV": 3.926}, "values": {"electron_barrier_eV": 1.013, "hole_barrier_eV": -0.362, "work_function_of_slab_underside_eV": 4.772, "vacuum_level_change_on_adding_sheet_eV": -0.091, "rigid_work_of_separation_J_per_m2": 1.99, "spacing_between_outer_planes_A": 2.493}, "cells": [{"contact_thickness": "4 planes", "contact_strains": [0.0126, -0.0411], "area_A2": 54.28, "weight": 0.5, "values": {"electron_barrier_eV": 1.017, "hole_barrier_eV": -0.366, "work_function_of_slab_underside_eV": 4.781, "vacuum_level_change_on_adding_sheet_eV": -0.094, "rigid_work_of_separation_J_per_m2": 1.992, "spacing_between_outer_planes_A": 2.495}, "largest_force_eV_per_A": 0.024, "structure_from_learned_potential": {"cell_A": [[0.0, 6.856, 0.0], [-7.917, 0.0, 0.0], [0.0, 0.0, 26.065]], "symbols": ["Te", "Pt", "Te", "Te", "Pt", "Te", "Te", "Pt", "Te", "Te", "Pt", "Te", "Mo", "Mo", "Mo", "Mo", "Mo", "Mo", "Mo", "Mo", "Mo", "Mo", "Mo", "Mo", "Mo", "Mo", "Mo", "Mo", "Mo", "Mo", "Mo", "Mo", "Mo", "Mo", "Mo", "Mo", "Mo", "Mo", "Mo", "Mo", "Mo", "Mo", "Mo", "Mo"], "positions_A": [[-11.115, 3.282, 19.065], [-11.033, 5.584, 17.593], [-9.037, 4.422, 16.244], [-13.005, 6.718, 19.052], [-13.063, 8.982, 17.594], [-11.131, 7.844, 16.001], [-7.083, 3.28, 19.036], [-7.065, 5.566, 17.633], [-5.028, 4.396, 16.119], [-9.07, 6.723, 19.046], [-9.108, 9.01, 17.649], [-7.166, 7.901, 16.08], [-0.003, -0.019, 13.638], [-0.997, 4.29, 13.616], [-1.974, 1.73, 13.643], [-2.97, 5.995, 13.695], [-3.965, 3.422, 13.664], [-4.954, 0.858, 13.678], [-5.947, 5.149, 13.642], [-6.941, 2.579, 13.658], [-6.433, 0.428, 11.449], [-7.422, 4.714, 11.449], [-0.495, 2.143, 11.449], [-1.484, 6.428, 11.449], [-2.474, 3.857, 11.449], [-3.464, 1.286, 11.449], [-4.453, 5.571, 11.449], [-5.443, 3.0, 11.449], [-4.948, 0.857, 9.17], [-5.938, 5.142, 9.17], [-6.928, 2.571, 9.17], [0.0, 0.0, 9.17], [-0.99, 4.285, 9.17], [-1.979, 1.714, 9.17], [-2.969, 5.999, 9.17], [-3.959, 3.428, 9.17], [-3.464, 1.286, 7.0], [-4.453, 5.571, 7.0], [-5.443, 3.0, 7.0], [-6.433, 0.428, 7.0], [-7.422, 4.714, 7.0], [-0.495, 2.143, 7.0], [-1.484, 6.428, 7.0], [-2.474, 3.857, 7.0]]}, "structure_after_dft": {"cell_A": [[0.0, 6.856, 0.0], [-7.917, 0.0, 0.0], [0.0, 0.0, 26.065]], "symbols": ["Te", "Pt", "Te", "Te", "Pt", "Te", "Te", "Pt", "Te", "Te", "Pt", "Te", "Mo", "Mo", "Mo", "Mo", "Mo", "Mo", "Mo", "Mo", "Mo", "Mo", "Mo", "Mo", "Mo", "Mo", "Mo", "Mo", "Mo", "Mo", "Mo", "Mo", "Mo", "Mo", "Mo", "Mo", "Mo", "Mo", "Mo", "Mo", "Mo", "Mo", "Mo", "Mo"], "positions_A": [[-11.118, 3.292, 19.056], [-11.033, 5.598, 17.608], [-9.04, 4.462, 16.278], [-12.997, 6.734, 19.034], [-13.076, 9.008, 17.619], [-11.136, 7.871, 16.034], [-7.1, 3.318, 19.022], [-7.064, 5.598, 17.644], [-5.038, 4.413, 16.14], [-9.068, 6.752, 19.026], [-9.118, 9.033, 17.639], [-7.16, 7.959, 16.096], [0.017, 0.001, 13.637], [-0.991, 4.297, 13.622], [-2.002, 1.704, 13.611], [-2.96, 6.001, 13.689], [-3.956, 3.409, 13.648], [-4.945, 0.852, 13.644], [-5.941, 5.144, 13.637], [-6.944, 2.568, 13.645], [-6.433, 0.428, 11.434], [-7.422, 4.714, 11.434], [-0.495, 2.143, 11.434], [-1.484, 6.428, 11.434], [-2.474, 3.857, 11.434], [-3.464, 1.286, 11.434], [-4.453, 5.571, 11.434], [-5.443, 3.0, 11.434], [-4.948, 0.857, 9.179], [-5.938, 5.142, 9.179], [-6.928, 2.571, 9.179], [0.0, 0.0, 9.179], [-0.99, 4.285, 9.179], [-1.979, 1.714, 9.179], [-2.969, 5.999, 9.179], [-3.959, 3.428, 9.179], [-3.464, 1.286, 7.012], [-4.453, 5.571, 7.012], [-5.443, 3.0, 7.012], [-6.433, 0.428, 7.012], [-7.422, 4.714, 7.012], [-0.495, 2.143, 7.012], [-1.484, 6.428, 7.012], [-2.474, 3.857, 7.012]]}}, {"contact_thickness": "5 planes", "contact_strains": [0.0126, -0.0411], "area_A2": 54.28, "weight": 0.5, "values": {"electron_barrier_eV": 1.009, "hole_barrier_eV": -0.358, "work_function_of_slab_underside_eV": 4.762, "vacuum_level_change_on_adding_sheet_eV": -0.087, "rigid_work_of_separation_J_per_m2": 1.988, "spacing_between_outer_planes_A": 2.492}, "largest_force_eV_per_A": 0.022, "structure_from_learned_potential": {"cell_A": [[0.0, 6.856, 0.0], [-7.917, 0.0, 0.0], [0.0, 0.0, 28.326]], "symbols": ["Te", "Pt", "Te", "Te", "Pt", "Te", "Te", "Pt", "Te", "Te", "Pt", "Te", "Mo", "Mo", "Mo", "Mo", "Mo", "Mo", "Mo", "Mo", "Mo", "Mo", "Mo", "Mo", "Mo", "Mo", "Mo", "Mo", "Mo", "Mo", "Mo", "Mo", "Mo", "Mo", "Mo", "Mo", "Mo", "Mo", "Mo", "Mo", "Mo", "Mo", "Mo", "Mo", "Mo", "Mo", "Mo", "Mo", "Mo", "Mo", "Mo", "Mo"], "positions_A": [[-7.069, 1.576, 21.314], [-7.129, 3.839, 19.854], [-5.197, 2.702, 18.262], [-9.067, 4.992, 21.298], [-9.047, 7.28, 19.897], [-7.011, 6.11, 18.381], [-3.135, 1.581, 21.308], [-3.174, 3.867, 19.909], [-1.233, 2.758, 18.342], [-5.182, 4.995, 21.326], [-5.098, 7.299, 19.856], [-3.101, 6.138, 18.506], [-0.009, 0.006, 15.906], [-1.002, 4.293, 15.921], [-1.982, 1.694, 15.902], [-2.976, 6.004, 15.88], [-3.952, 3.444, 15.908], [-4.948, 0.853, 15.96], [-5.943, 5.137, 15.928], [-6.933, 2.572, 15.94], [-6.433, 0.428, 13.708], [-7.422, 4.714, 13.708], [-0.495, 2.143, 13.708], [-1.484, 6.428, 13.708], [-2.474, 3.857, 13.708], [-3.464, 1.286, 13.708], [-4.453, 5.571, 13.708], [-5.443, 3.0, 13.708], [-4.948, 0.857, 11.435], [-5.938, 5.142, 11.435], [-6.928, 2.571, 11.435], [0.0, 0.0, 11.435], [-0.99, 4.285, 11.435], [-1.979, 1.714, 11.435], [-2.969, 5.999, 11.435], [-3.959, 3.428, 11.435], [-3.464, 1.286, 9.174], [-4.453, 5.571, 9.174], [-5.443, 3.0, 9.174], [-6.433, 0.428, 9.174], [-7.422, 4.714, 9.174], [-0.495, 2.143, 9.174], [-1.484, 6.428, 9.174], [-2.474, 3.857, 9.174], [-1.979, 1.714, 7.0], [-2.969, 5.999, 7.0], [-3.959, 3.428, 7.0], [-4.948, 0.857, 7.0], [-5.938, 5.142, 7.0], [-6.928, 2.571, 7.0], [0.0, 0.0, 7.0], [-0.99, 4.285, 7.0]]}, "structure_after_dft": {"cell_A": [[0.0, 6.856, 0.0], [-7.917, 0.0, 0.0], [0.0, 0.0, 28.326]], "symbols": ["Te", "Pt", "Te", "Te", "Pt", "Te", "Te", "Pt", "Te", "Te", "Pt", "Te", "Mo", "Mo", "Mo", "Mo", "Mo", "Mo", "Mo", "Mo", "Mo", "Mo", "Mo", "Mo", "Mo", "Mo", "Mo", "Mo", "Mo", "Mo", "Mo", "Mo", "Mo", "Mo", "Mo", "Mo", "Mo", "Mo", "Mo", "Mo", "Mo", "Mo", "Mo", "Mo", "Mo", "Mo", "Mo", "Mo", "Mo", "Mo", "Mo", "Mo"], "positions_A": [[-7.052, 1.589, 21.288], [-7.133, 3.865, 19.873], [-5.2, 2.724, 18.284], [-9.077, 5.042, 21.28], [-9.04, 7.316, 19.896], [-7.016, 6.124, 18.389], [-3.126, 1.614, 21.278], [-3.17, 3.894, 19.886], [-1.218, 2.81, 18.349], [-5.171, 5.011, 21.299], [-5.089, 7.313, 19.855], [-3.096, 6.178, 18.524], [-0.002, -0.001, 15.887], [-1.006, 4.288, 15.904], [-1.96, 1.721, 15.887], [-2.971, 6.007, 15.871], [-3.982, 3.416, 15.868], [-4.944, 0.862, 15.936], [-5.937, 5.127, 15.9], [-6.923, 2.566, 15.904], [-6.433, 0.428, 13.694], [-7.422, 4.714, 13.694], [-0.495, 2.143, 13.694], [-1.484, 6.428, 13.694], [-2.474, 3.857, 13.694], [-3.464, 1.286, 13.694], [-4.453, 5.571, 13.694], [-5.443, 3.0, 13.694], [-4.948, 0.857, 11.443], [-5.938, 5.142, 11.443], [-6.928, 2.571, 11.443], [0.0, 0.0, 11.443], [-0.99, 4.285, 11.443], [-1.979, 1.714, 11.443], [-2.969, 5.999, 11.443], [-3.959, 3.428, 11.443], [-3.464, 1.286, 9.185], [-4.453, 5.571, 9.185], [-5.443, 3.0, 9.185], [-6.433, 0.428, 9.185], [-7.422, 4.714, 9.185], [-0.495, 2.143, 9.185], [-1.484, 6.428, 9.185], [-2.474, 3.857, 9.185], [-1.979, 1.714, 7.03], [-2.969, 5.999, 7.03], [-3.959, 3.428, 7.03], [-4.948, 0.857, 7.03], [-5.938, 5.142, 7.03], [-6.928, 2.571, 7.03], [0.0, 0.0, 7.03], [-0.99, 4.285, 7.03]]}}], "notes_on_the_results": {"notes": ["in the slab's own method the sheet's valence edge lies at +0.03 eV from the Fermi level, so with 0.1 eV of smearing holes enter that band and hold the Fermi level there; the hole barrier uses HSE06's edge with its spin–orbit shift, which lies at +0.33 eV from that one", "a negative hole barrier means that there is none, and its size is overstated, by up to 0.33 eV, since in the slab's own method, which has no spin–orbit coupling, that band begins to fill so much later", "the sheet is chemically bound, by over 1 J/m², so mixed states may lie in its gap, and the barriers only say where the free sheet's edges would lie"]}, "run_times": ["starting structure from the learned potential PET-MAD, 2 runs (44 to 52 atoms): 27 to 30 s each on 16 vCPUs (AMD EPYC).", "r²SCAN+rVV10 relaxation in our DFT code, 2 runs (44 to 52 atoms): 113 to 117 s each on 16 vCPUs (AMD EPYC).", "r²SCAN+rVV10 single point in our DFT code, 2 runs (44 to 52 atoms): 118 to 125 s each on 16 vCPUs (AMD EPYC).", "r²SCAN+rVV10 single points on the whole and its two parts in our DFT code, 2 runs (44 to 52 atoms): 72 to 98 s each on 16 vCPUs (AMD EPYC)."]}